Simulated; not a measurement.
{"formula": "Ba2Zn", "space_group": "Cmc2_1", "property": "Bader charges", "method": {"name": "r²SCAN, with Bader's analysis of the density", "program": "our DFT code", "known_error": "In our tests on over 100 crystals, our DFT code's and VASP's mean charges of an element differed by 0.01 e in the median, and by about 0.3 e at most, in perchlorates, where our DFT code's match a calculation with all the electrons."}, "notes": ["A Bader charge is not an oxidation state: in a salt it's usually smaller, and in an alloy it also counts how the atoms share the space.", "Our own script averages the atoms' charges, and gives any maximum of the density on a bond between two like atoms of a non-metal or metalloid to those atoms.", "Electrons between the atoms, as in an electride, count as an atom's unless the density has a maximum there.", "The remaining notes are on the crystal's structure and ground state.", "r²SCAN can give a metal moments that are too large, or that the real one lacks, and can choose the wrong order."], "caution": "The crystal's structure or ground state is in some doubt; see the notes after the results.", "values": {"mean_charges_e": {"Ba": 0.78, "Zn": -1.56}, "mean_basin_volumes_Å3": {"Ba": 42.8, "Zn": 50.5}}, "structure": {"cell": {"a": 4.313, "b": 15.606, "c": 8.094}, "sites": [["Ba", "4a", 0, 0.0257, 0], ["Ba", "4a", 0, 0.2785, 0.1508], ["Zn", "4a", 0, 0.3875, 0.7781]], "relaxed_in": "r²SCAN", "starting_structure": "a calculated one from the Alexandria database"}, "ground_state": {"method": "r²SCAN", "program": "our DFT code", "energy_above_hull_meV_per_atom": 53, "magnetic_order": "ferromagnetic", "kind_of_order_is_decided_in_this_method": false}, "notes_on_the_results": {"notes": ["The remaining notes are on the crystal's structure and ground state.", "The crystal lies 53 meV per atom above another structure of this formula, one from the Materials Project in space group I4/mmm.", "The magnetic order is undecided, since a rougher run with opposed spins, which are slight within the atomic spheres, ended near or below parallel spins and wasn't followed up."]}, "run_times": {"this_property": ["Our DFT code, r²SCAN single point with Bader charges (6 atoms, 400 k-points, spin-polarised): 2.1 min on 16 vCPUs (Intel Xeon)."]}}